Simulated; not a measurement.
{"series": "Responses to fields and strains: Wurtzites with 4 Gd on cation sites, in a cell of 48 formula units, stress-free", "what_changes": "the host", "about": "These values are gathered from the members' own records, and the series may have further members that aren't given here. A pair of members is compared in the methods that have both. The methods disagree on it if two put it in opposite orders, each by more than any stated margin, and it's otherwise too close to tell if one is within that margin. Signs are counted likewise. A percentage is null where the mean size is within the margin. Agreement between methods doesn't show that they're right.", "quantities": [{"quantity": "the wurtzite phase's static permittivity along c", "methods_and_checks": [{"for": ["AlN", "Al0.75Sc0.25N", "Al0.67Sc0.33N", "Al0.83Sc0.17N"], "about": "DFT, for one domain at 0 K, from structures that the learned potential PET-MAD proposed. Each functional has its own relaxations. Against measurements, the static permittivity of stress-free cells in r²SCAN+rVV10 had errors of −35 to +15% (9 values) in AlN and its alloys."}, {"for": ["GaN", "Ga0.75Sc0.25N"], "about": "DFT, for one domain at 0 K, from structures that the learned potential PET-MAD proposed. Each functional has its own relaxations. Against measurements, the static permittivity of stress-free cells in r²SCAN+rVV10 had errors of +0 to +1% (2 values) in GaN."}], "members": [{"member": "AlN", "r²SCAN+rVV10": 10.3, "r²SCAN": 10.33, "PBEsol": 11.0, "LDA": 10.73, "HSE06": 10.28}, {"member": "GaN", "r²SCAN+rVV10": 11.61, "r²SCAN": 11.71, "PBEsol": 12.31, "LDA": 11.83, "HSE06": 11.33}, {"member": "Al0.75Sc0.25N", "r²SCAN+rVV10": 13.34, "r²SCAN": 13.37, "PBEsol": 14.26, "LDA": 14.03, "HSE06": 13.22}, {"member": "Al0.67Sc0.33N", "r²SCAN+rVV10": 13.92, "r²SCAN": 13.93, "PBEsol": 14.98, "LDA": 14.77, "HSE06": 13.73}, {"member": "Al0.83Sc0.17N", "r²SCAN+rVV10": 12.19, "r²SCAN": 12.22, "PBEsol": 13.01, "LDA": 12.77, "HSE06": 12.1}, {"member": "Ga0.75Sc0.25N", "r²SCAN+rVV10": 14.01, "r²SCAN": 14.05, "PBEsol": 14.84, "LDA": 14.5, "HSE06": 13.54}], "agreement": {"margin": 0.05, "all methods": {"on_each_member's_sign": {"agree": 6, "disagree": 0}, "on_each_pair's_order": {"agree": 14, "disagree": 1}}, "r²SCAN against r²SCAN+rVV10": {"on_each_member's_sign": {"agree": 6, "disagree": 0}, "on_each_pair's_order": {"agree": 15, "disagree": 0}, "mean_difference": 0.04, "mean_absolute_difference_as_percent_of_the_mean_size": 0.3, "mean_absolute_difference_in_changes_between_members_as_percent_of_their_mean_size": 1.8}, "PBEsol against r²SCAN+rVV10": {"on_each_member's_sign": {"agree": 6, "disagree": 0}, "on_each_pair's_order": {"agree": 14, "disagree": 1}, "mean_difference": 0.838, "mean_absolute_difference_as_percent_of_the_mean_size": 6.7, "mean_absolute_difference_in_changes_between_members_as_percent_of_their_mean_size": 9.3}, "LDA against r²SCAN+rVV10": {"on_each_member's_sign": {"agree": 6, "disagree": 0}, "on_each_pair's_order": {"agree": 14, "disagree": 1}, "mean_difference": 0.543, "mean_absolute_difference_as_percent_of_the_mean_size": 4.3, "mean_absolute_difference_in_changes_between_members_as_percent_of_their_mean_size": 15.1}, "HSE06 against r²SCAN+rVV10": {"on_each_member's_sign": {"agree": 6, "disagree": 0}, "on_each_pair's_order": {"agree": 14, "disagree": 1}, "mean_difference": -0.195, "mean_absolute_difference_as_percent_of_the_mean_size": 1.6, "mean_absolute_difference_in_changes_between_members_as_percent_of_their_mean_size": 10.9}}}, {"quantity": "the wurtzite phase's e33, in C/m²", "methods_and_checks": [{"for": ["AlN", "Al0.75Sc0.25N", "Al0.67Sc0.33N", "Al0.83Sc0.17N"], "about": "DFT, for one domain at 0 K, from structures that the learned potential PET-MAD proposed. Each functional has its own relaxations. Against measurements, the constants e of stress-free cells in r²SCAN+rVV10 had errors of −13 to +24% (14 values) in AlN and its alloys."}, {"for": ["GaN", "Ga0.75Sc0.25N"], "about": "DFT, for one domain at 0 K, from structures that the learned potential PET-MAD proposed. Each functional has its own relaxations. This quantity wasn't checked against measurements in GaN."}], "members": [{"member": "AlN", "r²SCAN+rVV10": 1.61, "r²SCAN": 1.56, "PBEsol": 1.71, "LDA": 1.77, "HSE06": 1.64}, {"member": "GaN", "r²SCAN+rVV10": 1.04, "r²SCAN": 0.98, "PBEsol": 1.02, "LDA": 1.09, "HSE06": 1.02}, {"member": "Al0.75Sc0.25N", "r²SCAN+rVV10": 2.31, "r²SCAN": 2.23, "PBEsol": 2.45, "LDA": 2.57, "HSE06": 2.32}, {"member": "Al0.67Sc0.33N", "r²SCAN+rVV10": 2.5, "r²SCAN": 2.41, "PBEsol": 2.67, "LDA": 2.8, "HSE06": 2.5}, {"member": "Al0.83Sc0.17N", "r²SCAN+rVV10": 2.09, "r²SCAN": 2.01, "PBEsol": 2.2, "LDA": 2.31, "HSE06": 2.1}, {"member": "Ga0.75Sc0.25N", "r²SCAN+rVV10": 1.87, "r²SCAN": 1.77, "PBEsol": 1.88, "LDA": 2.0, "HSE06": 1.8}], "agreement": {"margin": 0.015, "all methods": {"on_each_member's_sign": {"agree": 6, "disagree": 0}, "on_each_pair's_order": {"agree": 15, "disagree": 0}}, "r²SCAN against r²SCAN+rVV10": {"on_each_member's_sign": {"agree": 6, "disagree": 0}, "on_each_pair's_order": {"agree": 15, "disagree": 0}, "mean_difference": -0.0767, "mean_absolute_difference_as_percent_of_the_mean_size": 4.0, "mean_absolute_difference_in_changes_between_members_as_percent_of_their_mean_size": 3.5}, "PBEsol against r²SCAN+rVV10": {"on_each_member's_sign": {"agree": 6, "disagree": 0}, "on_each_pair's_order": {"agree": 15, "disagree": 0}, "mean_difference": 0.085, "mean_absolute_difference_as_percent_of_the_mean_size": 4.8, "mean_absolute_difference_in_changes_between_members_as_percent_of_their_mean_size": 14.0}, "LDA against r²SCAN+rVV10": {"on_each_member's_sign": {"agree": 6, "disagree": 0}, "on_each_pair's_order": {"agree": 15, "disagree": 0}, "mean_difference": 0.187, "mean_absolute_difference_as_percent_of_the_mean_size": 9.8, "mean_absolute_difference_in_changes_between_members_as_percent_of_their_mean_size": 17.7}, "HSE06 against r²SCAN+rVV10": {"on_each_member's_sign": {"agree": 6, "disagree": 0}, "on_each_pair's_order": {"agree": 15, "disagree": 0}, "mean_difference": -0.00667, "mean_absolute_difference_as_percent_of_the_mean_size": 1.2, "mean_absolute_difference_in_changes_between_members_as_percent_of_their_mean_size": 6.2}}}, {"quantity": "the wurtzite phase's d33 with its plane clamped, in pm/V", "methods_and_checks": [{"for": ["AlN", "Al0.75Sc0.25N", "Al0.67Sc0.33N", "Al0.83Sc0.17N"], "about": "DFT, for one domain at 0 K, from structures that the learned potential PET-MAD proposed. Each functional has its own relaxations. Against measurements, the constants d of stress-free cells in r²SCAN+rVV10 had errors of −22 to +28% (9 values) in AlN and its alloys."}, {"for": ["GaN", "Ga0.75Sc0.25N"], "about": "DFT, for one domain at 0 K, from structures that the learned potential PET-MAD proposed. Each functional has its own relaxations. This quantity wasn't checked against measurements in GaN."}], "members": [{"member": "AlN", "r²SCAN+rVV10": 4.82, "r²SCAN": 4.68, "PBEsol": 5.56, "LDA": 5.51, "HSE06": 4.95}, {"member": "GaN", "r²SCAN+rVV10": 3.11, "r²SCAN": 2.94, "PBEsol": 3.24, "LDA": 3.24, "HSE06": 3.06}, {"member": "Al0.75Sc0.25N", "r²SCAN+rVV10": 10.09, "r²SCAN": 9.74, "PBEsol": 11.94, "LDA": 12.04, "HSE06": 10.31}, {"member": "Al0.67Sc0.33N", "r²SCAN+rVV10": 12.39, "r²SCAN": 11.85, "PBEsol": 14.9, "LDA": 15.18, "HSE06": 12.51}, {"member": "Al0.83Sc0.17N", "r²SCAN+rVV10": 8.21, "r²SCAN": 7.89, "PBEsol": 9.56, "LDA": 9.68, "HSE06": 8.37}, {"member": "Ga0.75Sc0.25N", "r²SCAN+rVV10": 8.22, "r²SCAN": 7.78, "PBEsol": 8.8, "LDA": 8.9, "HSE06": 7.82}], "agreement": {"margin": 0.05, "all methods": {"on_each_member's_sign": {"agree": 6, "disagree": 0}, "on_each_pair's_order": {"agree": 14, "disagree": 0, "too_close_to_tell": 1}}, "r²SCAN against r²SCAN+rVV10": {"on_each_member's_sign": {"agree": 6, "disagree": 0}, "on_each_pair's_order": {"agree": 14, "disagree": 0, "too_close_to_tell": 1}, "mean_difference": -0.327, "mean_absolute_difference_as_percent_of_the_mean_size": 4.2, "mean_absolute_difference_in_changes_between_members_as_percent_of_their_mean_size": 4.6}, "PBEsol against r²SCAN+rVV10": {"on_each_member's_sign": {"agree": 6, "disagree": 0}, "on_each_pair's_order": {"agree": 14, "disagree": 0, "too_close_to_tell": 1}, "mean_difference": 1.19, "mean_absolute_difference_as_percent_of_the_mean_size": 15.3, "mean_absolute_difference_in_changes_between_members_as_percent_of_their_mean_size": 26.2}, "LDA against r²SCAN+rVV10": {"on_each_member's_sign": {"agree": 6, "disagree": 0}, "on_each_pair's_order": {"agree": 14, "disagree": 0, "too_close_to_tell": 1}, "mean_difference": 1.28, "mean_absolute_difference_as_percent_of_the_mean_size": 16.5, "mean_absolute_difference_in_changes_between_members_as_percent_of_their_mean_size": 28.8}, "HSE06 against r²SCAN+rVV10": {"on_each_member's_sign": {"agree": 6, "disagree": 0}, "on_each_pair's_order": {"agree": 14, "disagree": 0, "too_close_to_tell": 1}, "mean_difference": 0.03, "mean_absolute_difference_as_percent_of_the_mean_size": 2.3, "mean_absolute_difference_in_changes_between_members_as_percent_of_their_mean_size": 6.0}}}, {"quantity": "the wurtzite phase's thickness coupling kt², in %", "methods_and_checks": [{"for": ["AlN", "Al0.75Sc0.25N", "Al0.67Sc0.33N", "Al0.83Sc0.17N"], "about": "DFT, for one domain at 0 K, from structures that the learned potential PET-MAD proposed. Each functional has its own relaxations. Against measurements, the coupling of stress-free cells in r²SCAN+rVV10 had errors of −4 to +94% (7 values) in AlN and its alloys."}, {"for": ["GaN", "Ga0.75Sc0.25N"], "about": "DFT, for one domain at 0 K, from structures that the learned potential PET-MAD proposed. Each functional has its own relaxations. This quantity wasn't checked against measurements in GaN."}], "members": [{"member": "AlN", "r²SCAN+rVV10": 7.9, "r²SCAN": 7.4, "PBEsol": 8.9, "LDA": 9.3, "HSE06": 8.2}, {"member": "GaN", "r²SCAN+rVV10": 3.1, "r²SCAN": 2.7, "PBEsol": 3.0, "LDA": 3.3, "HSE06": 3.0}, {"member": "Al0.75Sc0.25N", "r²SCAN+rVV10": 16.5, "r²SCAN": 15.5, "PBEsol": 18.8, "LDA": 19.9, "HSE06": 17.0}, {"member": "Al0.67Sc0.33N", "r²SCAN+rVV10": 20.1, "r²SCAN": 18.8, "PBEsol": 23.1, "LDA": 24.5, "HSE06": 20.5}, {"member": "Al0.83Sc0.17N", "r²SCAN+rVV10": 13.7, "r²SCAN": 12.8, "PBEsol": 15.5, "LDA": 16.5, "HSE06": 14.1}, {"member": "Ga0.75Sc0.25N", "r²SCAN+rVV10": 11.0, "r²SCAN": 10.0, "PBEsol": 11.2, "LDA": 12.2, "HSE06": 10.5}], "agreement": {"margin": 0.15, "all methods": {"on_each_member's_sign": {"agree": 6, "disagree": 0}, "on_each_pair's_order": {"agree": 15, "disagree": 0}}, "r²SCAN against r²SCAN+rVV10": {"on_each_member's_sign": {"agree": 6, "disagree": 0}, "on_each_pair's_order": {"agree": 15, "disagree": 0}, "mean_difference": -0.85, "mean_absolute_difference_as_percent_of_the_mean_size": 7.1, "mean_absolute_difference_in_changes_between_members_as_percent_of_their_mean_size": 5.4}, "PBEsol against r²SCAN+rVV10": {"on_each_member's_sign": {"agree": 6, "disagree": 0}, "on_each_pair's_order": {"agree": 15, "disagree": 0}, "mean_difference": 1.37, "mean_absolute_difference_as_percent_of_the_mean_size": 11.6, "mean_absolute_difference_in_changes_between_members_as_percent_of_their_mean_size": 19.9}, "LDA against r²SCAN+rVV10": {"on_each_member's_sign": {"agree": 6, "disagree": 0}, "on_each_pair's_order": {"agree": 15, "disagree": 0}, "mean_difference": 2.23, "mean_absolute_difference_as_percent_of_the_mean_size": 18.5, "mean_absolute_difference_in_changes_between_members_as_percent_of_their_mean_size": 25.6}, "HSE06 against r²SCAN+rVV10": {"on_each_member's_sign": {"agree": 6, "disagree": 0}, "on_each_pair's_order": {"agree": 15, "disagree": 0}, "mean_difference": 0.167, "mean_absolute_difference_as_percent_of_the_mean_size": 3.0, "mean_absolute_difference_in_changes_between_members_as_percent_of_their_mean_size": 5.8}}}, {"quantity": "the wurtzite phase's C33, in GPa", "methods_and_checks": [{"for": ["AlN", "Al0.75Sc0.25N", "Al0.67Sc0.33N", "Al0.83Sc0.17N"], "about": "DFT, for one domain at 0 K, from structures that the learned potential PET-MAD proposed. Each functional has its own relaxations. Against measurements, the stiffness of stress-free cells in r²SCAN+rVV10 had errors of −16 to +14% (19 values) in AlN and its alloys."}, {"for": ["GaN", "Ga0.75Sc0.25N"], "about": "DFT, for one domain at 0 K, from structures that the learned potential PET-MAD proposed. Each functional has its own relaxations. Against measurements, the stiffness of stress-free cells in r²SCAN+rVV10 had errors of −2 to +5% (5 values) in GaN."}], "members": [{"member": "AlN", "r²SCAN+rVV10": 334.0, "r²SCAN": 334.0, "PBEsol": 307.0, "LDA": 321.0, "HSE06": 331.0}, {"member": "GaN", "r²SCAN+rVV10": 336.0, "r²SCAN": 332.0, "PBEsol": 316.0, "LDA": 338.0, "HSE06": 334.0}, {"member": "Al0.75Sc0.25N", "r²SCAN+rVV10": 229.0, "r²SCAN": 229.0, "PBEsol": 206.0, "LDA": 213.0, "HSE06": 226.0}, {"member": "Al0.67Sc0.33N", "r²SCAN+rVV10": 201.0, "r²SCAN": 203.0, "PBEsol": 179.0, "LDA": 184.0, "HSE06": 200.0}, {"member": "Al0.83Sc0.17N", "r²SCAN+rVV10": 254.0, "r²SCAN": 255.0, "PBEsol": 230.0, "LDA": 239.0, "HSE06": 251.0}, {"member": "Ga0.75Sc0.25N", "r²SCAN+rVV10": 228.0, "r²SCAN": 228.0, "PBEsol": 214.0, "LDA": 225.0, "HSE06": 230.0}], "agreement": {"margin": 1.5, "all methods": {"on_each_member's_sign": {"agree": 6, "disagree": 0}, "on_each_pair's_order": {"agree": 13, "disagree": 1, "too_close_to_tell": 1}}, "r²SCAN against r²SCAN+rVV10": {"on_each_member's_sign": {"agree": 6, "disagree": 0}, "on_each_pair's_order": {"agree": 13, "disagree": 1, "too_close_to_tell": 1}, "mean_difference": -0.167, "mean_absolute_difference_as_percent_of_the_mean_size": 0.4, "mean_absolute_difference_in_changes_between_members_as_percent_of_their_mean_size": 3.2}, "PBEsol against r²SCAN+rVV10": {"on_each_member's_sign": {"agree": 6, "disagree": 0}, "on_each_pair's_order": {"agree": 14, "disagree": 0, "too_close_to_tell": 1}, "mean_difference": -21.7, "mean_absolute_difference_as_percent_of_the_mean_size": 8.2, "mean_absolute_difference_in_changes_between_members_as_percent_of_their_mean_size": 7.7}, "LDA against r²SCAN+rVV10": {"on_each_member's_sign": {"agree": 6, "disagree": 0}, "on_each_pair's_order": {"agree": 14, "disagree": 0, "too_close_to_tell": 1}, "mean_difference": -10.3, "mean_absolute_difference_as_percent_of_the_mean_size": 4.2, "mean_absolute_difference_in_changes_between_members_as_percent_of_their_mean_size": 13.4}, "HSE06 against r²SCAN+rVV10": {"on_each_member's_sign": {"agree": 6, "disagree": 0}, "on_each_pair's_order": {"agree": 14, "disagree": 0, "too_close_to_tell": 1}, "mean_difference": -1.67, "mean_absolute_difference_as_percent_of_the_mean_size": 0.9, "mean_absolute_difference_in_changes_between_members_as_percent_of_their_mean_size": 3.1}}}]}